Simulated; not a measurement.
{"formula": "Lu2NiSn6", "space_group": "Cmmm", "property": "orbital make-up of the electronic states", "method": {"name": "r²SCAN, with Löwdin's projections of the states", "program": "our DFT code", "known_error": "In our tests on 61 crystals, our DFT code and VASP agreed within 0.05 eV on a centre and 1 point on a share nine times in ten, but another choice of orbitals often changes a share by 10 to 60% of itself, and typically moves a centre by 0.1 eV, or by 0.3 for an early metal's d and 0.7 for a metal's p."}, "notes": ["Our DFT code projects the states on free atoms' orbitals, made orthogonal by Löwdin's method, and our own script averages over energy, so counts and shares are approximate.", "A shell's centre is the mean energy of the middle 80% of its filled states, over all its element's atoms, and its marks are the means around their 10% and 90% points. Its count includes its share of the bonds, so a formally empty shell has one too.", "Energies are from the Fermi level, and states are counted down to −12 eV, or −17 for Lu 5d, Sn 5s and Sn 5p. A shell may have gaps between its marks, so its centre is a mean and needn't be a level. Weight in a distant band can pull a mark far out, and the centre too.", "Densities of states are of both spins, and are converged to about 5%, except beside narrow peaks and in dips. Those at the Fermi level are averaged over about 0.1 eV, so beside a steep edge they take in its tail.", "The rest of the states lies in shells that aren't named, such as most elements' outer s, or in no orbital, as between the atoms. Most metals' empty p shells aren't projected on, so their neighbours' counts and shares take in part of that weight.", "The d shell of Lu is wide enough to take in part of the neighbours' states, so its weight in the filled states and at the Fermi level can be too high.", "r²SCAN puts Lu's filled 4f levels too high, so their centre is too shallow.", "These states are calculated without spin–orbit coupling, which would split Lu 4f and Sn 5p.", "The remaining notes are on the crystal's structure and ground state.", "r²SCAN puts grey tin, the reference for Sn, about 0.1 eV per atom too far below white tin, the metal (against the real difference in Mehl et al., arXiv:2010.07168). So a metal's formation energy can be about 0.1 eV too high for each Sn atom, as our fit to measured intermetallics also finds, with a wide scatter. That changes its energy above the hull only where elemental Sn is a competing phase."], "values": {"filled_shells": {"Lu 5d": {"electrons_per_atom": 2.3, "centre_eV": -2.56, "lower_mark_eV": -7.6, "upper_mark_eV": -0.5}, "Lu 4f": {"electrons_per_atom": 14.0, "centre_eV": -5.39, "lower_mark_eV": -5.4, "upper_mark_eV": -5.4}, "Ni 3d": {"electrons_per_atom": 8.9, "centre_eV": -2.16, "lower_mark_eV": -3.4, "upper_mark_eV": -1.2}, "Sn 5s": {"electrons_per_atom": 1.4, "centre_eV": -7.48, "lower_mark_eV": -10.2, "upper_mark_eV": -2.9}, "Sn 5p": {"electrons_per_atom": 2.7, "centre_eV": -3.24, "lower_mark_eV": -7.8, "upper_mark_eV": -0.9}}, "states_at_the_fermi_level_per_eV_per_atom": 0.31, "mean_states_per_eV_per_atom_in_ranges_from_the_fermi_level": {"−1.5 to 0 eV": 0.52, "−0.3 to 0 eV": 0.35, "0 to 0.3 eV": 0.32, "0 to 1.5 eV": 0.38}, "shares_at_the_fermi_level_percent": {"Sn 5p": 49, "Lu 5d": 31, "Ni 3d": 8, "Sn 5s": 8, "the rest": 4}, "states_at_the_fermi_level_per_eV_per_atom_of_its_element": {"Lu 5d": 0.43, "Lu 4f": 0.002, "Ni 3d": 0.24, "Sn 5s": 0.036, "Sn 5p": 0.23}}, "structure": {"cell": {"a": 4.3, "b": 22.441, "c": 4.353}, "sites": [["Lu", "4i", 0, 0.1772, 0], ["Ni", "2c", 0.5, 0, 0.5], ["Sn", "4i", 0, 0.4303, 0], ["Sn", "4j", 0, 0.0705, 0.5], ["Sn", "4j", 0, 0.2947, 0.5]], "relaxed_in": "r²SCAN", "starting_structure": "a measured one from the Crystallography Open Database"}, "ground_state": {"method": "r²SCAN", "program": "our DFT code", "energy_above_hull_meV_per_atom": 1, "magnetic_order": "none"}, "notes_on_the_results": {"notes": ["Within 1.5 eV of the Fermi level the density of states, per eV and atom and averaged over about 0.1 eV, is highest (0.85) at the lower end of that range. Within 1.5 eV of the Fermi level it is lowest (0.28) at +0.75 eV."]}, "run_times": {"this_property": ["Our DFT code, r²SCAN single point with density of states (9 atoms, 648 k-points, 3,840-point k-mesh for the density of states): 72 s on 16 vCPUs (AMD EPYC)."]}}